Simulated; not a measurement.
{"formula": "IrPd2Pt3", "space_group": "C2/m", "property": "orbital make-up of the electronic states", "method": {"name": "r²SCAN, with Löwdin's projections of the states", "program": "our DFT code", "known_error": "In our tests on 61 crystals, our DFT code and VASP agreed within 0.05 eV on a centre and 1 point on a share nine times in ten, but another choice of orbitals often changes a share by 10 to 60% of itself, and typically moves a centre by 0.1 eV, or by 0.3 for an early metal's d and 0.7 for a metal's p."}, "notes": ["Our DFT code projects the states on free atoms' orbitals, made orthogonal by Löwdin's method, and our own script averages over energy, so counts and shares are approximate.", "A shell's centre is the mean energy of the middle 80% of its filled states, over all its element's atoms, and its marks are the means around their 10% and 90% points. Its count includes its share of the bonds, so a formally empty shell has one too.", "Energies are from the Fermi level, and states are counted down to −12 eV. A shell may have gaps between its marks, so its centre is a mean and needn't be a level. Weight in a distant band can pull a mark far out, and the centre too.", "Densities of states are of both spins, and are converged to about 5%, except beside narrow peaks and in dips. Those at the Fermi level are averaged over about 0.1 eV, so beside a steep edge they take in its tail.", "The rest of the states lies in shells that aren't named, such as most elements' outer s, or in no orbital, as between the atoms. Most metals' empty p shells aren't projected on, so their neighbours' counts and shares take in part of that weight.", "These states are calculated without spin–orbit coupling, which would split Ir 5d and Pt 5d."], "values": {"filled_shells": {"Ir 5d": {"electrons_per_atom": 7.8, "centre_eV": -3.41, "lower_mark_eV": -6.3, "upper_mark_eV": -0.6}, "Pd 4d": {"electrons_per_atom": 9.2, "centre_eV": -2.8, "lower_mark_eV": -5.4, "upper_mark_eV": -0.6}, "Pt 5d": {"electrons_per_atom": 8.9, "centre_eV": -3.56, "lower_mark_eV": -6.1, "upper_mark_eV": -0.7}}, "states_at_the_fermi_level_per_eV_per_atom": 1.57, "mean_states_per_eV_per_atom_in_ranges_from_the_fermi_level": {"−1.5 to 0 eV": 1.32, "−0.3 to 0 eV": 1.62, "0 to 0.3 eV": 1.39, "0 to 1.5 eV": 0.64}, "shares_at_the_fermi_level_percent": {"Pt 5d": 46, "Pd 4d": 28, "Ir 5d": 21, "the rest": 4}, "states_at_the_fermi_level_per_eV_per_atom_of_its_element": {"Ir 5d": 2.01, "Pd 4d": 1.31, "Pt 5d": 1.46}}, "structure": {"cell": {"a": 4.786, "b": 8.291, "c": 9.167, "beta": 99.99}, "sites": [["Ir", "4g", 0, 0.3338, 0], ["Pd", "2a", 0, 0, 0], ["Pd", "2d", 0, 0.5, 0.5], ["Pd", "4h", 0, 0.1655, 0.5], ["Pt", "4i", 0.2529, 0, 0.7519], ["Pt", "8j", 0.2498, 0.3322, 0.7526]], "relaxed_in": "r²SCAN", "starting_structure": "a calculated one from the Alexandria database"}, "ground_state": {"method": "r²SCAN", "program": "our DFT code", "energy_above_hull_meV_per_atom": 51, "magnetic_order": "none"}, "notes_on_the_results": {"notes": ["Within 1.5 eV of the Fermi level the density of states, per eV and atom and averaged over about 0.1 eV, is highest (1.65) at −0.15 eV. Within 1.5 eV of the Fermi level it is lowest (0.24) at the upper end of that range."]}, "run_times": {"this_property": ["Our DFT code, r²SCAN single point with density of states (12 atoms, 324 k-points, 2,048-point k-mesh for the density of states): 1.7 min on 16 vCPUs (Intel Xeon)."]}}